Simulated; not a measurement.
{"formula": "K2CuMgCl5", "space_group": "Cmc2_1", "property": "orbital make-up of the electronic states", "method": {"name": "r²SCAN+rVV10, with Löwdin's projections of the states", "program": "our DFT code", "known_error": "In our tests on 61 crystals, our DFT code and VASP agreed within 0.05 eV on a centre and 1 point on a share nine times in ten, but another choice of orbitals often changes a share by 10 to 60% of itself, and typically moves a centre by 0.1 eV, or by 0.3 for an early metal's d and 0.7 for a metal's p."}, "notes": ["Our DFT code projects the states on free atoms' orbitals, made orthogonal by Löwdin's method, and our own script averages over energy, so counts and shares are approximate.", "A shell's centre is the mean energy of the middle 80% of its filled states, over all its element's atoms, and its marks are the means around their 10% and 90% points. Its count includes its share of the bonds, so a formally empty shell has one too.", "Energies are from the valence-band top, and states are counted down to −12 eV, or −17 for K 3p and Cl 3p. A shell may have gaps between its marks, so its centre is a mean and needn't be a level. Weight in a distant band can pull a mark far out, and the centre too.", "The shares of the highest filled and the lowest empty state are means over any states that are degenerate with them. Those within 0.3 eV can differ, since a flatter band nearby can outweigh that state.", "The remaining notes are on the crystal's structure and ground state.", "r²SCAN binds monovalent Cu in halides too weakly against divalent Cu and the metal, by 0.3 to 0.5 eV for each Cu atom in our tests against measurement. So it makes the real CuCl, CuBr and CuI unstable, and halides with less Cu too stable.", "r²SCAN+rVV10 puts Cu's and Ag's filled d levels too high, so such a compound's gap is typically 1 to 2 eV too narrow, and can close."], "caution": "Some of these results are doubtful; see the notes after them.", "structure": {"cell": {"a": 3.856, "b": 17.806, "c": 12.454}, "sites": [["K", "4a", 0, 0.1154, 0], ["K", "4a", 0, 0.1291, 0.3767], ["Cu", "4a", 0, 0.4521, 0.2491], ["Mg", "4a", 0, 0.2064, 0.6747], ["Cl", "4a", 0, 0.0646, 0.6543], ["Cl", "4a", 0, 0.2904, 0.0404], ["Cl", "4a", 0, 0.3048, 0.3121], ["Cl", "4a", 0, 0.3429, 0.6861], ["Cl", "4a", 0, 0.501, 0.4122]], "relaxed_in": "r²SCAN+rVV10", "starting_structure": "a calculated one from the Alexandria database"}, "values": {"filled_shells": {"K 3p": {"electrons_per_atom": 6.0, "centre_eV": -13.78, "lower_mark_eV": -13.9, "upper_mark_eV": -13.6}, "Cu 3d": {"electrons_per_atom": 9.8, "centre_eV": -0.87, "lower_mark_eV": -2.8, "upper_mark_eV": -0.3}, "Cl 3p": {"electrons_per_atom": 5.7, "centre_eV": -4.18, "lower_mark_eV": -5.6, "upper_mark_eV": -3.1}}, "shares_within_0.3_eV_of_the_valence_band_top_percent": {"Cu 3d": 78, "Cl 3p": 20, "the rest": 2}, "shares_within_0.3_eV_of_the_conduction_band_bottom_percent": {"Cl 3p": 6, "Cu 3d": 2, "the rest": 93}, "shares_of_the_highest_filled_state_percent": {"Cu 3d": 76, "Cl 3p": 24, "the rest": 1}, "shares_of_the_lowest_empty_state_percent": {"Cl 3p": 4, "Cu 3d": 2, "the rest": 95}}, "ground_state": {"method": "r²SCAN+rVV10", "program": "our DFT code", "energy_above_hull_meV_per_atom": 21, "magnetic_order": "none"}, "notes_on_the_results": {"notes": ["The highest energy at which K 3p holds most of the states is −13.53 eV, and the next band begins 7.20 eV above that.", "The rest of the states lies in shells that aren't named, such as most elements' outer s, or in no orbital, as between the atoms. At the conduction-band bottom it is so large that the named shells are a poor description. Most metals' empty p shells aren't projected on, so their neighbours' counts and shares take in part of that weight."]}, "run_times": {"this_property": ["Our DFT code, r²SCAN+rVV10 single point with density of states (18 atoms, 147 k-points, 1,125-point k-mesh for the density of states): 2.5 min on 16 vCPUs (Intel Xeon)."]}}